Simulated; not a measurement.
{"subject": "Diffusion of Ta in place of Al, with one Al vacancy, along the Σ3 (112)[1-10] symmetric tilt boundary of RhAl (CsCl type)", "series": ["Vacancies, alone or with a guest, diffusing along the Σ3 (112)[1-10] symmetric tilt boundary of RhAl (CsCl type), in which the moving element changes", "Diffusion of Ta in place of Al, with one Al vacancy, along grain boundaries of RhAl (CsCl type), in which the boundary changes"], "method": "Plane-wave PAW r²SCAN, at a cutoff of 450 eV, with no spin–orbit coupling, zero-point energy, tunnelling or entropy. The periodic cell has 192 sites and one defect, 9.9 Å from its images. Its size is fixed, as are the atoms at its second boundary, 14.8 Å away. The perfect crystal's cell has 128 sites, and meshes that are about as dense. A learned potential proposed the defect's forms and the hops between them, some of several atoms at once, within about 4.5 Å of the boundary. An optimiser of ours then relaxed on r²SCAN's forces the forms that might be lowest, and the forms and saddles of the lowest routes, aiming at 0.03 eV/Å, on 4 k-points and with a Gaussian smearing of 0.25 eV. Those runs had no spin. It passed by those of the host's hops that the potential, corrected by the case's DFT results, put about 0.3 eV or more under their route's top. Hops in which atoms pass from site to site in a ring round the cell, or that take an antisite about half its width from the rest of the defect, were left out. Each relaxed hop was traced from end to end, in steps that move no atom by more than about 1 Å, so a short one may have no points but its ends and its top. No frequencies were calculated. Each energy is a single point on 22 k-points, with a search for lower electronic states, extrapolated from a smearing of 0.15 eV. There the program solves a few k-points and interpolates to the rest, and the search's trials take a coarser mesh. The other methods are such single points on r²SCAN's deciding structures, on 22 k-points, scaled to their own volume of RhAl: PBEsol (360 eV, lengths × 0.9977) and RPBE (360 eV, lengths × 1.0142). Lengths, charges and moments are r²SCAN's. A route is a chain of hops that carries Ta on without end, at least partly along the named direction, and its migration barrier is its highest point over that defect's lowest form. A guest and its vacancy or extra atom travel together, within about half the cell's width, so routes on which they part are left out. Of the host's atoms only Al was sent from site to site, so forms and routes with antisites weren't sought, though any that turned up count. They could raise or lower the barrier. Each migration barrier counts from the lowest state in its own cell, so where the boundary binds the mover it can have a higher one than the crystal and still carry more.", "known_errors": "In random cases without a gap, a second search, twice as hard and on another potential, changed the easiest direction's value by 0.03 eV on average (2% of the mean value), and by over 0.1 eV in 4 of 32, and the other direction's by 0.02 eV on average (1% of the mean value), and by over 0.1 eV in 3 of 32. In tests, mostly of metals' grain boundaries, a new search in a cell of about twice the area changed the easiest direction's value by 0.15 eV on average (8% of the mean value), and by over 0.1 eV in 7 of 12, and the other direction's by 0.13 eV on average (6% of the mean value), and by over 0.1 eV in 3 of 11. One ordered boundary or interface at 0 K isn't a real one, which is more disordered and has many routes. ", "lab_check": "Too few measurements could be compared to pass or fail our migration barriers in conducting compounds. The mean error of r²SCAN was 1.56 eV for 3 loosely measured activation energies of guests in films of TiN (205% of their size, with all of ours too high). Such measurements disagree widely, and a film may have open gaps between its grains.", "clean_boundary": {"method": "r²SCAN", "crystal": "CsCl type", "sigma": 3, "disorientation_deg": 60.0, "energy_J_m2": 0.646, "excess_volume_A": 0.18, "work_of_separation_J_m2": 3.93, "roomiest_hole_radius_A": 1.9, "roomiest_hole_radius_in_the_bulk_A": 1.67, "repeat_in_coincidence_cells": 1, "found_by": "A search of 1,212 trials on interatomic potentials, ranked by the learned PET-MAD, varied the grains' slide, the boundary's number of atoms and its repeat, at the crystal's composition. r²SCAN relaxed the lowest candidates, and this is the lowest of those that ended soundly, or the simplest that ties with it."}, "doubts": ["Some of these results are doubtful; see the notes after them."], "in_the_perfect_crystal": [{"defect": "Ta in place of Al, with one Al vacancy", "searched": {"PET-MAD": {"starts": 20, "forms": 4, "paths": 5}, "r²SCAN": {"forms": 4, "paths": 1}}, "forms": [{"form": "A", "Ta": {"neighbours_A": {"Rh": [2.56, 2.56, 2.56, 2.57, 2.65, 2.65, 2.65, 2.65], "Al": [3.0, 3.0, 3.0, 3.0, 3.08]}, "next_atom_beyond_those_A": 4.13, "Voronoi_volume_A3": 13.9, "from_the_nearest_Al_site_A": 0.08, "Bader_charge_e": 1.53}, "emptiest_Al_site_before_it_was_emptied": {"neighbours_A": {"Rh": [2.58, 2.58, 2.58, 2.58, 2.58, 2.58, 2.58, 2.58], "Al": [2.98, 2.98, 2.98, 2.98, 2.98, 2.98]}, "next_atom_beyond_those_A": 4.21, "Voronoi_volume_A3": 13.2}, "nearest_atom_to_that_site_now_A": 2.59, "Ta_to_that_A": 2.9, "over_the_lowest_form_eV": {"r²SCAN": 0.0}}, {"form": "B", "Ta": {"neighbours_A": {"Rh": [2.58, 2.6, 2.6, 2.6, 2.62, 2.62, 2.62, 2.64], "Al": [2.99, 3.0, 3.0, 3.03, 3.03, 3.03]}, "next_atom_beyond_those_A": 4.2, "Voronoi_volume_A3": 13.7, "from_the_nearest_Al_site_A": 0.04, "Bader_charge_e": 1.55}, "emptiest_Al_site_before_it_was_emptied": {"neighbours_A": {"Rh": [2.58, 2.58, 2.58, 2.58, 2.58, 2.58, 2.58, 2.58], "Al": [2.98, 2.98, 2.98, 2.98, 2.98, 2.98]}, "next_atom_beyond_those_A": 4.21, "Voronoi_volume_A3": 13.2}, "nearest_atom_to_that_site_now_A": 2.54, "Ta_to_that_A": 5.12, "over_the_lowest_form_eV": {"r²SCAN": 0.04}}, {"form": "C", "Ta": {"neighbours_A": {"Rh": [2.58, 2.58, 2.61, 2.61, 2.61, 2.61, 2.62, 2.63], "Al": [2.99, 2.99, 3.0, 3.0, 3.03, 3.03]}, "next_atom_beyond_those_A": 4.2, "Voronoi_volume_A3": 13.6, "from_the_nearest_Al_site_A": 0.03, "Bader_charge_e": 1.54}, "emptiest_Al_site_before_it_was_emptied": {"neighbours_A": {"Rh": [2.58, 2.58, 2.58, 2.58, 2.58, 2.58, 2.58, 2.58], "Al": [2.98, 2.98, 2.98, 2.98, 2.98, 2.98]}, "next_atom_beyond_those_A": 4.21, "Voronoi_volume_A3": 13.2}, "nearest_atom_to_that_site_now_A": 2.58, "Ta_to_that_A": 4.18, "over_the_lowest_form_eV": {"r²SCAN": 0.08}}], "main_hops": [{"hop": 1, "between_forms": ["A", "A"], "atoms_that_move_A": [["Ta", 2.82]], "Ta_at_the_top": {"neighbours_A": {"Rh": [2.39, 2.39, 2.39, 2.39]}, "next_atom_beyond_those_A": 3.3, "Voronoi_volume_A3": 17.9, "Bader_charge_e": 1.53}, "top_over_its_two_ends_eV": {"r²SCAN": [3.59, 3.59]}, "top_over_the_lowest_form_eV": {"r²SCAN": 3.59}}], "lowest_route_in_any_direction": {"hops_in_a_repeat": 5, "repeat_A": 2.98, "highest_hop": 1, "migration_barrier_eV": {"r²SCAN": 3.59, "PBEsol": 3.48, "RPBE": 3.23}}}], "at_the_boundary": [{"defect": "Ta in place of Al, with one Al vacancy", "searched": {"PET-MAD": {"starts": 76, "forms": 60, "paths": 108}, "r²SCAN": {"forms": 14, "paths": 8, "further_tops_looked_at": 2}}, "forms": [{"form": "A", "Ta": {"height_A": 0.96, "neighbours_A": {"Rh": [2.57, 2.57, 2.62, 2.62, 2.74, 2.75, 2.84], "Al": [2.95, 2.95, 3.1, 3.1]}, "next_atom_beyond_those_A": 3.25, "Voronoi_volume_A3": 16.6, "from_the_nearest_Al_site_A": 0.38, "Bader_charge_e": 1.52}, "emptiest_Al_site_before_it_was_emptied": {"height_A": 1.34, "neighbours_A": {"Rh": [2.56, 2.56, 2.56, 2.57, 2.6, 2.64, 2.64], "Al": [2.68, 2.93, 2.93, 2.96, 3.03, 3.03]}, "next_atom_beyond_those_A": 3.73, "Voronoi_volume_A3": 13.7}, "nearest_atom_to_that_site_now_A": 2.3, "Ta_to_that_A": 2.3, "over_the_lowest_form_eV": {"r²SCAN": 0.0}}, {"form": "B", "Ta": {"height_A": 0.05, "neighbours_A": {"Rh": [2.56, 2.6, 2.64, 2.64, 2.66, 2.66, 2.68, 2.69], "Al": [2.97, 3.02, 3.05, 3.07, 3.11]}, "next_atom_beyond_those_A": 4.12, "Voronoi_volume_A3": 14.5, "from_the_nearest_Al_site_A": 0.06, "Bader_charge_e": 1.51}, "emptiest_Al_site_before_it_was_emptied": {"height_A": 1.34, "neighbours_A": {"Rh": [2.56, 2.56, 2.56, 2.57, 2.6, 2.64, 2.64], "Al": [2.68, 2.93, 2.93, 2.96, 3.03, 3.03]}, "next_atom_beyond_those_A": 3.73, "Voronoi_volume_A3": 13.7}, "nearest_atom_to_that_site_now_A": 2.4, "Ta_to_that_A": 2.99, "over_the_lowest_form_eV": {"r²SCAN": 0.02}}, {"form": "C", "Ta": {"height_A": 0.01, "neighbours_A": {"Rh": [2.57, 2.59, 2.63, 2.65, 2.66, 2.66, 2.67, 2.68], "Al": [3.04, 3.05, 3.06, 3.06, 3.06, 3.08]}, "next_atom_beyond_those_A": 4.16, "Voronoi_volume_A3": 14.3, "from_the_nearest_Al_site_A": 0.02, "Bader_charge_e": 1.53}, "emptiest_Al_site_before_it_was_emptied": {"height_A": 1.34, "neighbours_A": {"Rh": [2.56, 2.56, 2.56, 2.57, 2.6, 2.64, 2.64], "Al": [2.68, 2.93, 2.93, 2.96, 3.03, 3.03]}, "next_atom_beyond_those_A": 3.73, "Voronoi_volume_A3": 13.7}, "nearest_atom_to_that_site_now_A": 2.36, "Ta_to_that_A": 4.24, "over_the_lowest_form_eV": {"r²SCAN": 0.04}}, {"form": "D", "Ta": {"height_A": 0.06, "neighbours_A": {"Rh": [2.58, 2.59, 2.6, 2.6, 2.63, 2.68, 2.68, 2.72], "Al": [3.04, 3.05, 3.07, 3.07, 3.11]}, "next_atom_beyond_those_A": 4.18, "Voronoi_volume_A3": 14.5, "from_the_nearest_Al_site_A": 0.07, "Bader_charge_e": 1.5}, "emptiest_Al_site_before_it_was_emptied": {"height_A": 2.48, "neighbours_A": {"Rh": [2.53, 2.53, 2.57, 2.59, 2.62, 2.62, 2.62, 2.62], "Al": [2.93, 2.93, 2.99, 2.99, 3.01, 3.03]}, "next_atom_beyond_those_A": 4.21, "Voronoi_volume_A3": 13.3}, "nearest_atom_to_that_site_now_A": 2.49, "Ta_to_that_A": 2.97, "over_the_lowest_form_eV": {"r²SCAN": 0.29}}, {"form": "E", "Ta": {"height_A": 1.32, "neighbours_A": {"Rh": [2.56, 2.58, 2.58, 2.61, 2.62, 2.66, 2.68], "Al": [2.75, 2.99, 3.02, 3.02, 3.12]}, "next_atom_beyond_those_A": 3.69, "Voronoi_volume_A3": 14.6, "from_the_nearest_Al_site_A": 0.07, "Bader_charge_e": 1.41}, "emptiest_Al_site_before_it_was_emptied": {"height_A": 2.48, "neighbours_A": {"Rh": [2.53, 2.53, 2.57, 2.59, 2.62, 2.62, 2.62, 2.62], "Al": [2.93, 2.93, 2.99, 2.99, 3.01, 3.03]}, "next_atom_beyond_those_A": 4.21, "Voronoi_volume_A3": 13.3}, "nearest_atom_to_that_site_now_A": 2.51, "Ta_to_that_A": 2.89, "over_the_lowest_form_eV": {"r²SCAN": 0.59}}, {"form": "F", "Ta": {"height_A": 2.39, "neighbours_A": {"Rh": [2.54, 2.54, 2.57, 2.58, 2.63, 2.69, 2.69, 2.71], "Al": [2.97, 2.97, 3.01, 3.01, 3.13]}, "next_atom_beyond_those_A": 4.13, "Voronoi_volume_A3": 14.1, "from_the_nearest_Al_site_A": 0.11, "Bader_charge_e": 1.52}, "emptiest_Al_site_before_it_was_emptied": {"height_A": 0.0, "neighbours_A": {"Rh": [2.57, 2.59, 2.65, 2.65, 2.66, 2.66, 2.66, 2.66], "Al": [3.03, 3.03, 3.03, 3.03, 3.03, 3.03]}, "next_atom_beyond_those_A": 4.21, "Voronoi_volume_A3": 14.2}, "nearest_atom_to_that_site_now_A": 2.6, "Ta_to_that_A": 2.93, "over_the_lowest_form_eV": {"r²SCAN": 0.84}}, {"form": "G", "Ta": {"height_A": 1.28, "neighbours_A": {"Rh": [2.52, 2.58, 2.58, 2.63, 2.72, 2.85], "Al": [2.82, 2.9, 2.92, 3.1]}, "next_atom_beyond_those_A": 3.21, "Voronoi_volume_A3": 16.5, "from_the_nearest_Al_site_A": 1.77, "Bader_charge_e": 1.41}, "emptiest_Al_site_before_it_was_emptied": {"height_A": 2.48, "neighbours_A": {"Rh": [2.53, 2.53, 2.57, 2.59, 2.62, 2.62, 2.62, 2.62], "Al": [2.93, 2.93, 2.99, 2.99, 3.01, 3.03]}, "next_atom_beyond_those_A": 4.21, "Voronoi_volume_A3": 13.3}, "nearest_atom_to_that_site_now_A": 2.16, "Ta_to_that_A": 2.16, "host_atoms_well_off_their_sites": 3, "over_the_lowest_form_eV": {"r²SCAN": 2.24}}], "main_hops": [{"hop": 1, "between_forms": ["A", "one that isn't listed"], "atoms_that_move_A": [["Al", 3.11]], "Al_at_the_top": {"height_A": 0.81, "neighbours_A": {"Rh": [2.31, 2.32, 2.44, 2.73], "Ta": [2.58]}, "next_atom_beyond_those_A": 3.15, "Voronoi_volume_A3": 17.5, "Bader_charge_e": 1.91}, "top_over_the_lowest_form_eV": {"r²SCAN": 2.59}}, {"hop": 2, "between_forms": ["G", "E"], "atoms_that_move_A": [["Rh", 1.8], ["Rh", 1.77], ["Ta", 1.75], ["Al", 1.75]], "Ta_at_the_top": {"height_A": 1.33, "neighbours_A": {"Rh": [2.5, 2.52, 2.53, 2.72, 2.85, 2.85, 2.9], "Al": [2.82, 2.94, 3.12]}, "next_atom_beyond_those_A": 3.2, "Voronoi_volume_A3": 16.6, "Bader_charge_e": 1.47}, "top_over_its_two_ends_eV": {"r²SCAN": [0.4, 2.06]}, "top_over_the_lowest_form_eV": {"r²SCAN": 2.65}}, {"hop": 3, "between_forms": ["F", "D"], "atoms_that_move_A": [["Ta", 2.87]], "Ta_at_the_top": {"height_A": 1.12, "neighbours_A": {"Rh": [2.36, 2.4, 2.4, 2.54]}, "next_atom_beyond_those_A": 3.04, "Voronoi_volume_A3": 18.1, "Bader_charge_e": 1.51}, "top_over_its_two_ends_eV": {"r²SCAN": [2.64, 3.19]}, "top_over_the_lowest_form_eV": {"r²SCAN": 3.48}}], "lowest_route_along_[1-10]": {"highest_hop": 2, "migration_barrier_eV": {"r²SCAN": 2.65, "PBEsol": 2.56, "RPBE": 2.32}}, "lowest_route_along_[11-1]": {"hops_in_a_repeat": 10, "repeat_A": {"[1-10]": 0.0, "[11-1]": 5.16}, "highest_hop": 3, "migration_barrier_eV": {"r²SCAN": 3.48, "PBEsol": 3.46, "RPBE": 3.11}}}], "result": {"in the perfect crystal": {"migration_barrier_eV": {"r²SCAN": 3.59, "PBEsol": 3.48, "RPBE": 3.23}}, "along [1-10]": {"migration_barrier_eV": {"r²SCAN": 2.65, "PBEsol": 2.56, "RPBE": 2.32}}, "along [11-1]": {"migration_barrier_eV": {"r²SCAN": 3.48, "PBEsol": 3.46, "RPBE": 3.11}}, "segregation_energy_eV_negative_if_bound": {"r²SCAN": -0.43, "PBEsol": -0.43, "RPBE": -0.35}, "easiest_top_over_the_lowest_state_in_the_perfect_crystal_eV": {"r²SCAN": 2.22, "PBEsol": 2.13, "RPBE": 1.97}, "easiest_direction_less_the_perfect_crystal_eV": {"r²SCAN": -0.95, "PBEsol": -0.92, "RPBE": -0.91}, "agreement": "The methods agree on the sign. In r²SCAN, PBEsol and RPBE the migration barrier is lower along the boundary. They span 0.04 eV, or 4% of the largest.", "with_the_segregation_energy_counted": {"about": "That difference plus the segregation energy is the change in the activation energy of the flux that this defect carries, while it's dilute and in equilibrium with the perfect crystal. A strongly bound one soon fills its sites, and then gains less. Another defect may carry more.", "easiest_direction_less_the_perfect_crystal_eV": {"r²SCAN": -1.37, "PBEsol": -1.35, "RPBE": -1.26}, "agreement": "The methods agree on the sign. In r²SCAN, PBEsol and RPBE that flux has a lower activation energy along the boundary. They span 0.11 eV, or 8% of the largest."}, "log10_rates": {"about": "The common logarithm of (kT/h) exp(−E/kT), per second, with that migration barrier as E. The prefactor is assumed, and entropies and correlation are left out, so it may be off by a few powers of ten. It's for a defect that is already there.", "at_100_C": {"easiest direction": {"r²SCAN": -22.9, "PBEsol": -21.7, "RPBE": -18.4, "spread": 4.5}, "perfect crystal": {"r²SCAN": -35.6, "PBEsol": -34.1, "RPBE": -30.7, "spread": 4.9}}, "at_400_C": {"easiest direction": {"r²SCAN": -6.7, "PBEsol": -6.0, "RPBE": -4.2, "spread": 2.5}, "perfect crystal": {"r²SCAN": -13.7, "PBEsol": -12.9, "RPBE": -11.0, "spread": 2.7}}}}, "structures": {"of": "Ta in place of Al, with one Al vacancy, at the boundary, relaxed in r²SCAN", "cell_A": [[8.4246, 5.159, 0.0], [-8.4246, 5.159, 0.0], [0.0, 0.0, 29.5467]], "boundary_at_z_A": 14.77, "symbols": "Rh Rh Rh Rh Rh Rh Rh Rh Rh Rh Rh Rh Al Al Al Al Al Al Al Al Al Al Al Al Rh Rh Rh Rh Rh Rh Rh Rh Rh Rh Rh Rh Rh Rh Rh Rh Rh Rh Rh Rh Rh Rh Rh Rh Rh Rh Rh Rh Rh Rh Rh Rh Rh Rh Rh Rh Rh Rh Rh Rh Rh Rh Rh Rh Rh Rh Rh Rh Rh Rh Rh Rh Rh Rh Rh Rh Rh Rh Rh Rh Rh Rh Rh Rh Rh Rh Rh Rh Rh Rh Rh Rh Rh Rh Rh Rh Rh Rh Rh Rh Rh Rh Rh Rh Al Al Al Al Al Al Al Al Al Al Al Al Al Al Al Al Al Al Al Al Al Al Al Al Al Al Al Al Al Al Al Al Al Al Al Al Al Al Al Al Al Al Al Al Al Al Al Al Al Al Al Al Al Al Al Al Al Al Al Al Al Al Al Al Al Al Al Al Al Al Al Al Al Al Al Al Al Al Al Al Al Al Ta", "lowest_form_A": [[-2.11, 7.79, 0.0], [-4.21, 9.49, 1.37], [-4.21, 9.49, 28.17], [2.11, 2.63, 0.0], [0.0, 4.33, 1.37], [0.0, 4.33, 28.17], [2.11, 7.79, 0.0], [0.0, 9.49, 1.37], [0.0, 9.49, 28.17], [6.32, 7.79, 0.0], [4.21, 9.49, 1.37], [4.21, 9.49, 28.17], [-2.11, 5.2, 0.0], [-4.21, 6.93, 1.34], [-4.21, 6.93, 28.21], [2.11, 0.04, 0.0], [0.0, 1.77, 1.34], [0.0, 1.77, 28.21], [2.11, 5.2, 0.0], [0.0, 6.93, 1.34], [0.0, 6.93, 28.21], [6.32, 5.2, 0.0], [4.21, 6.93, 1.34], [4.21, 6.93, 28.21], [-2.11, 6.06, 2.51], [-4.21, 7.75, 3.78], [-2.1, 9.47, 4.96], [-4.21, 6.02, 6.19], [-2.1, 7.74, 7.4], [-4.21, 9.46, 8.62], [-2.11, 6.02, 9.83], [-4.21, 7.75, 11.09], [-2.09, 9.44, 12.3], [-4.2, 5.98, 13.4], [-1.98, 7.68, 14.76], [-4.2, 6.04, 16.12], [-2.1, 9.43, 17.28], [-4.2, 7.72, 18.54], [-2.09, 6.0, 19.72], [-4.21, 9.46, 20.94], [-2.1, 7.74, 22.15], [-4.21, 6.02, 23.36], [-2.1, 9.47, 24.59], [-4.21, 7.75, 25.77], [-2.1, 6.05, 27.03], [2.11, 0.9, 2.51], [0.0, 2.59, 3.78], [2.11, 4.31, 4.96], [0.0, 0.86, 6.18], [2.11, 2.58, 7.4], [0.0, 4.3, 8.61], [2.12, 0.86, 9.83], [0.01, 2.58, 11.0], [2.1, 4.28, 12.3], [0.01, 0.84, 13.4], [1.99, 2.53, 14.76], [0.01, 0.85, 16.16], [2.12, 4.27, 17.28], [0.0, 2.56, 18.55], [2.1, 0.84, 19.72], [0.01, 4.3, 20.94], [2.11, 2.58, 22.15], [0.0, 0.86, 23.37], [2.11, 4.31, 24.59], [0.0, 2.59, 25.77], [2.11, 0.9, 27.03], [2.11, 6.05, 2.51], [0.0, 7.75, 3.78], [2.11, 9.47, 4.96], [0.0, 6.02, 6.18], [2.11, 7.74, 7.39], [0.0, 9.46, 8.61], [2.11, 6.01, 9.83], [0.01, 7.74, 11.0], [2.12, 9.43, 12.26], [0.01, 6.0, 13.4], [2.11, 7.71, 14.77], [0.0, 6.01, 16.16], [2.12, 9.44, 17.29], [0.01, 7.72, 18.55], [2.12, 6.01, 19.73], [-0.0, 9.45, 20.94], [2.11, 7.74, 22.16], [0.0, 6.02, 23.37], [2.11, 9.47, 24.58], [0.0, 7.75, 25.77], [2.11, 6.05, 27.03], [6.32, 6.05, 2.51], [4.21, 7.75, 3.78], [6.32, 9.47, 4.96], [4.22, 6.02, 6.19], [6.32, 7.74, 7.39], [4.22, 9.46, 8.61], [6.32, 6.01, 9.83], [4.22, 7.73, 11.02], [6.32, 9.43, 12.26], [4.22, 5.99, 13.42], [6.33, 7.71, 14.77], [4.22, 6.0, 16.13], [6.32, 9.44, 17.29], [4.22, 7.73, 18.54], [6.31, 6.01, 19.73], [4.22, 9.46, 20.94], [6.32, 7.74, 22.16], [4.22, 6.02, 23.37], [6.32, 9.47, 24.58], [4.21, 7.75, 25.77], [6.32, 6.05, 27.03], [-2.1, 8.62, 2.48], [-4.21, 5.18, 3.73], [-2.1, 6.89, 4.95], [-4.21, 8.61, 6.18], [-2.1, 5.16, 7.39], [-4.21, 6.88, 8.63], [-2.11, 8.6, 9.86], [-4.21, 10.3, 11.07], [-2.1, 6.87, 12.3], [-2.04, 10.3, 14.83], [-2.13, 6.9, 17.24], [-4.21, 10.27, 18.45], [-2.11, 8.59, 19.7], [-4.21, 6.88, 20.9], [-2.1, 5.16, 22.15], [-4.21, 8.6, 23.36], [-2.1, 6.88, 24.59], [-4.21, 5.18, 25.81], [-2.11, 8.62, 27.06], [2.11, 3.46, 2.48], [0.0, 0.02, 3.73], [2.11, 1.73, 4.95], [0.0, 3.45, 6.18], [2.11, 0.0, 7.39], [0.0, 1.72, 8.61], [2.12, 3.44, 9.86], [0.0, 5.15, 11.05], [2.11, 1.71, 12.3], [-0.02, 3.42, 13.44], [2.06, 5.14, 14.83], [-0.0, 3.42, 16.13], [2.15, 1.74, 17.24], [0.03, 5.13, 18.49], [2.12, 3.43, 19.7], [0.0, 1.71, 20.94], [2.11, 0.0, 22.15], [0.01, 3.44, 23.36], [2.11, 1.73, 24.59], [0.0, 0.02, 25.82], [2.11, 3.46, 27.06], [2.11, 8.62, 2.48], [0.0, 5.18, 3.73], [2.11, 6.89, 4.95], [0.0, 8.61, 6.18], [2.11, 5.16, 7.4], [0.0, 6.88, 8.61], [2.11, 8.6, 9.83], [0.01, 10.31, 11.05], [2.11, 6.86, 12.3], [0.04, 8.57, 13.44], [2.12, 10.29, 14.79], [0.02, 8.58, 16.13], [2.13, 6.86, 17.25], [-0.02, 10.29, 18.49], [2.11, 8.59, 19.71], [0.01, 6.87, 20.94], [2.11, 5.16, 22.15], [0.0, 8.6, 23.36], [2.11, 6.88, 24.6], [0.0, 5.18, 25.82], [2.11, 8.62, 27.06], [6.32, 8.62, 2.48], [4.21, 5.18, 3.73], [6.32, 6.89, 4.95], [4.22, 8.61, 6.18], [6.32, 5.16, 7.4], [4.22, 6.88, 8.61], [6.32, 8.6, 9.83], [4.22, 10.31, 11.04], [6.33, 6.86, 12.3], [4.22, 8.56, 13.45], [6.32, 10.28, 14.79], [4.22, 8.57, 16.12], [6.31, 6.86, 17.25], [4.22, 10.32, 18.48], [6.33, 8.59, 19.71], [4.22, 6.87, 20.94], [6.32, 5.16, 22.15], [4.22, 8.61, 23.36], [6.32, 6.88, 24.6], [4.21, 5.18, 25.82], [6.32, 8.62, 27.06], [-4.21, 8.56, 13.81]], "top_of_the_easiest_route_A": [[-2.11, 7.79, 0.0], [-4.21, 9.49, 1.37], [-4.21, 9.49, 28.17], [2.11, 2.63, 0.0], [0.0, 4.33, 1.37], [0.0, 4.33, 28.17], [2.11, 7.79, 0.0], [0.0, 9.49, 1.37], [0.0, 9.49, 28.17], [6.32, 7.79, 0.0], [4.21, 9.49, 1.37], [4.21, 9.49, 28.17], [-2.11, 5.2, 0.0], [-4.21, 6.93, 1.34], [-4.21, 6.93, 28.21], [2.11, 0.04, 0.0], [0.0, 1.77, 1.34], [0.0, 1.77, 28.21], [2.11, 5.2, 0.0], [0.0, 6.93, 1.34], [0.0, 6.93, 28.21], [6.32, 5.2, 0.0], [4.21, 6.93, 1.34], [4.21, 6.93, 28.21], [-2.1, 6.03, 2.51], [-4.2, 7.72, 3.77], [-2.09, 9.42, 4.96], [-4.19, 5.96, 6.17], [-2.08, 7.65, 7.39], [-4.18, 9.35, 8.61], [-2.09, 5.88, 9.81], [-4.17, 7.59, 11.08], [-2.05, 9.25, 12.22], [-4.2, 9.96, 13.74], [-2.05, 7.78, 14.81], [-4.24, 6.19, 16.13], [-2.15, 9.57, 17.3], [-4.23, 7.87, 18.53], [-2.13, 6.12, 19.73], [-4.23, 9.56, 20.95], [-2.12, 7.82, 22.16], [-4.22, 6.09, 23.37], [-2.12, 9.52, 24.59], [-4.22, 7.79, 25.77], [-2.11, 6.07, 27.04], [2.11, 0.88, 2.51], [0.01, 2.56, 3.78], [2.12, 4.26, 4.96], [0.02, 0.79, 6.17], [2.13, 2.5, 7.39], [0.02, 4.19, 8.59], [2.15, 0.72, 9.81], [0.03, 2.39, 10.95], [2.1, 4.03, 12.23], [0.02, 0.76, 13.4], [1.98, 2.6, 14.83], [-0.03, 1.01, 16.17], [2.09, 4.4, 17.3], [-0.02, 2.69, 18.55], [2.09, 0.96, 19.73], [-0.02, 4.4, 20.95], [2.09, 2.66, 22.16], [-0.01, 0.93, 23.37], [2.1, 4.36, 24.59], [-0.01, 2.63, 25.77], [2.1, 0.91, 27.04], [2.11, 6.03, 2.51], [0.01, 7.71, 3.78], [2.12, 9.42, 4.95], [0.02, 5.95, 6.18], [2.13, 7.66, 7.38], [0.03, 9.36, 8.58], [2.15, 5.89, 9.82], [0.02, 7.57, 10.96], [2.12, 9.17, 12.26], [0.06, 5.94, 13.38], [1.93, 7.79, 14.9], [-0.02, 6.15, 16.19], [2.08, 9.56, 17.29], [-0.02, 7.86, 18.56], [2.09, 6.12, 19.74], [-0.02, 9.56, 20.95], [2.09, 7.82, 22.16], [-0.01, 6.09, 23.37], [2.1, 9.52, 24.59], [-0.01, 7.79, 25.77], [2.1, 6.07, 27.04], [6.32, 6.03, 2.51], [4.22, 7.72, 3.77], [6.33, 9.42, 4.96], [4.23, 5.95, 6.17], [6.34, 7.65, 7.38], [4.23, 9.36, 8.57], [6.33, 5.88, 9.8], [4.28, 7.62, 10.98], [6.41, 9.25, 12.17], [4.3, 10.1, 13.69], [6.25, 7.78, 14.72], [4.17, 6.2, 16.12], [6.29, 9.56, 17.28], [4.19, 7.87, 18.52], [6.3, 6.12, 19.73], [4.2, 9.56, 20.94], [6.3, 7.82, 22.16], [4.2, 6.09, 23.37], [6.31, 9.52, 24.59], [4.21, 7.79, 25.77], [6.32, 6.07, 27.04], [-2.1, 8.6, 2.48], [-4.2, 5.14, 3.73], [-2.09, 6.83, 4.95], [-4.19, 8.54, 6.19], [-2.09, 5.07, 7.39], [-4.18, 6.77, 8.64], [-2.07, 8.46, 9.85], [-4.23, 10.23, 11.16], [-2.06, 6.67, 12.28], [-2.02, 10.38, 14.79], [-4.24, 8.76, 16.04], [-2.14, 6.99, 17.26], [-4.24, 10.44, 18.5], [-2.13, 8.7, 19.73], [-4.23, 6.98, 20.94], [-2.12, 5.24, 22.16], [-4.22, 8.67, 23.37], [-2.12, 6.94, 24.6], [-4.22, 5.21, 25.82], [-2.11, 8.64, 27.06], [2.11, 3.44, 2.49], [0.01, -0.02, 3.73], [2.12, 1.68, 4.95], [0.02, 3.38, 6.18], [2.13, -0.08, 7.39], [0.02, 1.6, 8.59], [2.15, 3.32, 9.84], [0.09, 5.01, 11.06], [2.11, 1.47, 12.26], [0.0, 3.31, 13.4], [2.0, 5.2, 14.77], [-0.03, 3.56, 16.12], [2.1, 1.83, 17.27], [-0.03, 5.26, 18.51], [2.09, 3.54, 19.72], [-0.02, 1.81, 20.95], [2.09, 0.08, 22.16], [-0.01, 3.51, 23.37], [2.1, 1.78, 24.6], [-0.0, 0.05, 25.82], [2.1, 3.48, 27.07], [2.11, 8.6, 2.48], [0.01, 5.14, 3.73], [2.12, 6.83, 4.95], [0.02, 8.53, 6.18], [2.14, 5.08, 7.43], [0.03, 6.76, 8.61], [2.13, 8.44, 9.86], [0.03, 10.13, 11.05], [0.01, 8.45, 13.39], [2.04, 10.35, 14.78], [-0.07, 8.75, 16.14], [2.09, 6.99, 17.3], [-0.02, 10.43, 18.51], [2.09, 8.7, 19.72], [-0.02, 6.97, 20.95], [2.09, 5.24, 22.16], [-0.01, 8.67, 23.37], [2.1, 6.94, 24.6], [-0.01, 5.21, 25.82], [2.1, 8.64, 27.06], [6.32, 8.6, 2.48], [4.22, 5.14, 3.73], [6.33, 6.83, 4.95], [4.23, 8.54, 6.18], [6.34, 5.07, 7.39], [4.23, 6.76, 8.6], [6.36, 8.47, 9.81], [4.23, 10.18, 11.11], [6.38, 6.69, 12.24], [4.19, 12.61, 13.64], [6.5, 10.36, 14.76], [4.19, 8.78, 15.96], [6.28, 7.0, 17.23], [4.19, 10.44, 18.48], [6.3, 8.7, 19.71], [4.2, 6.98, 20.94], [6.3, 5.24, 22.16], [4.2, 8.67, 23.37], [6.31, 6.94, 24.6], [4.21, 5.21, 25.82], [6.32, 8.64, 27.06], [-4.52, 12.45, 13.45]]}, "notes_on_the_results": {"doubts": ["For Ta in place of Al, with one Al vacancy, at the boundary: at its highest point along [1-10] the two sides have sheared by 0.4 Å, which one defect couldn't do to a wide boundary, so that barrier may depend on the cell's width."]}, "run_times": ["search for forms and paths on the learned potential PET-MAD (191 atoms): 1,376 s on 16 vCPUs (AMD EPYC).", "r²SCAN relaxations of forms, paths and saddles in the DFT code, 10 runs (191 atoms): 12 to 75 s each on one H100.", "force constants on the learned potential PET-MAD, from which DFT's optimiser starts, 9 runs (191 atoms): 51 to 177 s each on 8 vCPUs (AMD EPYC, Intel Xeon).", "search for forms and paths on the learned potential PET-MAD, 9 runs (127 to 191 atoms): 4 to 245 s each on 8 vCPUs (AMD EPYC, Intel Xeon).", "r²SCAN single point, with a search for lower electronic states, in the DFT code, 14 runs (127 to 191 atoms): 31 to 59 s each on one H100.", "PBEsol stresses of the perfect crystal, for its lattice, in the DFT code (2 atoms): 10 s on 16 vCPUs (AMD EPYC).", "PBEsol single point, with a search for lower electronic states, in the DFT code, 7 runs (127 to 191 atoms): 18 to 25 s each on one H100.", "RPBE stresses of the perfect crystal, for its lattice, in the DFT code (2 atoms): 8 s on 16 vCPUs (AMD EPYC).", "RPBE single point, with a search for lower electronic states, in the DFT code, 7 runs (127 to 191 atoms): 19 to 33 s each on one H100.", "r²SCAN single point, with a search for lower electronic states, in the DFT code, 2 runs (128 to 192 atoms): 207 to 923 s each on 16 vCPUs (AMD EPYC).", "PBEsol single point, with a search for lower electronic states, in the DFT code, 2 runs (128 to 192 atoms): 87 to 437 s each on 16 vCPUs (AMD EPYC).", "RPBE single point, with a search for lower electronic states, in the DFT code, 2 runs (128 to 192 atoms): 80 to 378 s each on 16 vCPUs (AMD EPYC).", "r²SCAN relaxations of forms, paths and saddles in the DFT code, 4 runs (127 atoms): 224 to 516 s each on 8 vCPUs (AMD EPYC 9755)."]}